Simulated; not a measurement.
{"material": "amorphous SiO₂/largely crystalline HfO₂ with an oxide layer of 50% Sc and 50% W", "family": "dipole layers between amorphous silica and largely crystalline hafnia", "design": {"dopant": "W", "codopant": "Sc", "share": 50}, "added_cations_1e14_per_cm2": {"Sc": 3.63, "W": 3.63}, "method": "Learned potentials made this structure. NEP89 quenched the two films, and PET-MAD relaxed them, and then, with every mass set to 25 u, melted the middle of the stack at 5000 K, held it at 3200 K for 4.5 ps, cooled it to 1400 K in 9 ps and then to 100 K, and relaxed it. r²SCAN at 500 eV (PAW, Γ point, dipole correction) then relaxed it for up to 12 steps, towards 0.12 eV/Å. Atoms tagged 0 stayed where the potentials put them, and those tagged 2 moved as one body. The undoped stacks' and crystalline oxides' values were calculated beforehand in the DFT code, with the same PAW files. A threshold shift is the vacuum step of a blank, which is the same stack with a layer of HfO₂, less this stack's.", "check_against_measurements": "This method missed its check: for six elements, differences between mean shifts were 0.32 V off, where 0.25 was allowed and predicting no change gives 0.44. That supports a large change's direction, and not its size. The other quantities are unchecked. Measured with Sc alone, in other stacks: −0.05 V for a whole film of its oxide, with fixed charge taken out (Adachi et al., ECS Transactions 11(4), 157, 2007). No measured shift was compared for W.", "limits": "There is no silicon channel, gate metal or fixed charge, and the layer was put at the interface by hand. The potentials have no explicit long-range electrostatics. PET-MAD's energies favour large dipoles more than r²SCAN's do, so it probably exaggerates differences between layers. The slab's free faces can set its gap. The melt's height is fixed by an assumed volume for each oxide, which the added thickness mostly repeats.", "note": "This is one small glass. Its step scatters from glass to glass by 0.6 to 1.2 V, depending on the layer, so only the mean of many is a prediction. A state's shares are as the DFT code divides it among the atoms, and another division would give other shares.", "zero_of_the_shifts": "The blank only adds HfO₂ to HfO₂, which should shift nothing, yet its vacuum step lies 0.26 ± 0.05 V from that of the stack with no layer, for an unknown cause. So the zero of these shifts is unsure by about that much, and those from the blank were mostly more negative than the measured ones. This layer's mean shift is negative from the blank and positive from the stack with no layer, so the calculation doesn't show which way it moves a threshold.", "threshold_shift_of_all_cells_V": {"mean": -0.121, "standard_error": 0.074, "cells": 128, "mean_from_the_stack_with_no_layer": 0.144}, "r2SCAN": {"vacuum_step_hafnia_less_silica_eV": -1.439, "slab_gap_eV": 3.081, "highest_filled_state_shares": {"O": 0.95, "Si": 0.0, "Hf": 0.04, "Sc": 0.0, "W": 0.0}, "lowest_empty_state_shares": {"O": 0.38, "Si": 0.01, "Hf": 0.03, "Sc": 0.0, "W": 0.58}, "threshold_shift_V": -0.485, "largest_force_left_eV_per_angstrom": 0.11, "dopants": {"Sc": {"effective_coordination_number": 4.67, "oxygen_bond_angstrom": 2.059, "share_of_its_oxygens_on_Si": 0.44, "share_of_its_oxygens_on_Hf": 0.39}, "W": {"effective_coordination_number": 4.3, "oxygen_bond_angstrom": 1.82, "share_of_its_oxygens_on_Si": 0.28, "share_of_its_oxygens_on_Hf": 0.44}}, "Si_O_Si_bridges": 41, "oxygens_on_one_Si": 14, "O_O_bonds": 0}, "structure_from_the_learned_potentials": {"cell_angstrom": [10.5, 10.5, 30.0], "elements": "O O O O O Si O Si O O O O Si O Si O Si O Si O O O O Si O Si Si Si O Si O O O Si O Si Si O Si Si O O Si O O Si O Si O O O O O O O Si Si O O O O Si O O O O O O Si O O Si O O O O Hf O Hf Hf Hf Hf O O O O O O O Hf O O O O O O Hf O Hf Hf O O O O O O Hf O O O O Hf O Hf O O O Hf O Hf O O O O Hf O O O O O Hf Hf Hf O O Hf Hf O O Hf O Hf Hf Hf O O Sc O O W O O O Sc O W O O O O O Sc O O O O W O Sc W", "tags": "11101000101010011001111111101001000111111101001000110011101000000100001011211122222121222121112122121111212211212121222222112212221211111211211211111111111111111111111111", "positions_angstrom": [[5.941, 0.529, 10.379], [2.002, 7.99, 10.116], [5.311, 6.716, 10.59], [7.817, 4.798, 8.106], [8.56, 5.342, 12.477], [1.522, 1.25, 6.355], [5.402, 3.393, 7.849], [4.64, 0.647, 6.486], [3.24, 0.145, 15.709], [2.52, 8.545, 5.535], [4.203, 4.501, 9.951], [1.077, 5.396, 6.836], [5.085, 10.204, 9.303], [9.558, 6.74, 8.067], [8.636, 4.002, 6.95], [9.543, 1.052, 9.595], [0.967, 8.293, 11.342], [3.071, 0.876, 6.241], [10.462, 2.067, 8.709], [1.738, 8.441, 12.801], [0.013, 7.012, 11.601], [7.746, 6.982, 9.791], [4.511, 2.041, 14.388], [7.249, 4.337, 12.178], [0.101, 9.651, 11.118], [6.696, 10.409, 11.676], [4.09, 1.522, 15.842], [1.106, 8.886, 6.252], [6.882, 4.425, 10.549], [4.436, 5.568, 5.854], [0.708, 10.421, 5.792], [0.874, 2.892, 9.771], [4.964, 9.688, 5.853], [10.241, 6.297, 6.648], [1.336, 2.779, 5.75], [9.76, 2.447, 16.245], [5.415, 5.126, 10.869], [5.74, 0.514, 12.825], [4.296, 1.282, 12.962], [9.729, 0.546, 11.155], [0.458, 4.38, 12.242], [9.589, 5.087, 10.087], [2.011, 4.146, 6.382], [8.254, 0.306, 11.776], [1.316, 8.785, 7.879], [4.153, 4.334, 8.334], [3.213, 0.04, 13.18], [5.995, 3.208, 6.325], [0.04, 7.7, 5.87], [4.352, 5.691, 7.475], [5.2, 1.23, 16.97], [0.885, 7.005, 16.602], [7.597, 3.036, 6.219], [9.241, 5.176, 5.98], [3.495, 9.923, 9.63], [9.957, 5.506, 11.603], [6.458, 7.821, 10.265], [9.753, 3.099, 7.691], [6.681, 8.772, 11.569], [5.626, 4.54, 5.46], [3.855, 8.33, 7.774], [4.02, 8.399, 6.144], [4.667, 7.1, 5.408], [5.421, 1.825, 5.721], [1.115, 1.322, 7.9], [5.945, 8.826, 9.101], [2.792, 3.655, 7.735], [5.012, 0.698, 8.071], [2.661, 8.774, 8.796], [3.067, 4.83, 5.34], [3.525, 2.211, 11.913], [8.626, 5.834, 9.036], [4.015, 2.764, 18.774], [5.678, 2.9, 20.619], [2.214, 1.956, 24.659], [2.158, 8.148, 20.283], [3.827, 9.364, 20.558], [5.596, 8.2, 20.657], [7.464, 8.353, 24.232], [2.212, 5.767, 23.136], [0.464, 8.354, 24.234], [0.464, 3.103, 24.234], [7.464, 6.88, 22.844], [7.403, 0.199, 19.019], [0.463, 9.605, 22.649], [8.89, 8.738, 16.733], [0.464, 1.632, 22.844], [5.715, 7.208, 24.658], [0.464, 4.355, 22.651], [5.718, 6.692, 19.28], [9.212, 9.647, 24.605], [4.095, 7.726, 18.456], [0.09, 8.163, 18.761], [6.37, 6.378, 17.171], [9.213, 1.956, 24.658], [2.078, 3.033, 20.41], [3.964, 8.353, 24.235], [7.463, 1.631, 22.844], [5.67, 1.393, 19.114], [5.713, 5.767, 23.136], [7.351, 2.759, 18.657], [2.284, 5.466, 21.053], [5.74, 5.475, 20.99], [9.185, 8.239, 20.818], [2.213, 7.207, 24.66], [0.246, 0.191, 18.971], [5.712, 0.518, 23.133], [9.213, 7.206, 24.659], [7.479, 7.296, 14.813], [2.205, 0.069, 21.062], [3.961, 4.353, 22.653], [0.493, 9.43, 20.539], [7.463, 9.604, 22.648], [2.046, 7.218, 18.438], [3.962, 9.603, 22.65], [0.837, 9.676, 15.199], [2.211, 9.648, 24.608], [2.213, 0.518, 23.134], [0.464, 6.881, 22.845], [9.214, 0.518, 23.133], [5.713, 1.957, 24.658], [5.713, 4.399, 24.61], [2.332, 5.167, 17.143], [9.216, 5.506, 21.011], [7.463, 3.103, 24.234], [3.964, 1.631, 22.845], [0.482, 5.64, 18.96], [3.963, 6.88, 22.848], [7.461, 4.354, 22.651], [2.21, 4.398, 24.611], [7.423, 3.983, 20.561], [9.214, 5.768, 23.135], [7.383, 9.33, 20.551], [5.713, 0.256, 20.974], [4.253, 10.398, 18.921], [9.157, 6.764, 19.406], [3.821, 4.011, 20.612], [9.213, 4.396, 24.607], [9.01, 5.862, 17.161], [0.143, 9.604, 17.179], [5.714, 9.649, 24.607], [0.616, 4.298, 20.562], [9.064, 1.373, 19.18], [3.964, 3.103, 24.235], [10.472, 4.932, 14.958], [5.998, 9.02, 16.426], [1.615, 2.799, 11.479], [0.145, 3.475, 17.251], [0.0, 1.658, 12.079], [0.196, 5.329, 16.629], [8.39, 3.291, 15.965], [3.341, 8.182, 15.123], [7.764, 2.995, 12.844], [9.631, 3.244, 13.485], [9.545, 1.072, 17.099], [2.362, 9.347, 14.298], [7.47, 5.327, 19.111], [9.365, 3.04, 20.29], [9.143, 0.296, 20.962], [5.256, 4.203, 16.606], [4.145, 5.215, 18.956], [7.322, 4.382, 17.203], [3.007, 2.682, 16.356], [5.677, 4.857, 12.493], [2.095, 9.047, 17.558], [10.457, 2.135, 14.848], [7.3, 7.819, 16.42], [7.449, 7.895, 18.961], [4.098, 9.419, 17.157], [3.732, 3.99, 17.44]]}, "structure_after_r2SCAN": {"cell_angstrom": [10.5, 10.5, 30.0], "elements": "O O O O O Si O Si O O O O Si O Si O Si O Si O O O O Si O Si Si Si O Si O O O Si O Si Si O Si Si O O Si O O Si O Si O O O O O O O Si Si O O O O Si O O O O O O Si O O Si O O O O Hf O Hf Hf Hf Hf O O O O O O O Hf O O O O O O Hf O Hf Hf O O O O O O Hf O O O O Hf O Hf O O O Hf O Hf O O O O Hf O O O O O Hf Hf Hf O O Hf Hf O O Hf O Hf Hf Hf O O Sc O O W O O O Sc O W O O O O O Sc O O O O W O Sc W", "tags": "11101000101010011001111111101001000111111101001000110011101000000100001011211122222121222121112122121111212211212121222222112212221211111211211211111111111111111111111111", "positions_angstrom": [[5.88, 0.534, 10.428], [1.992, 7.993, 10.121], [5.303, 6.71, 10.546], [7.817, 4.798, 8.106], [8.496, 5.321, 12.451], [1.522, 1.25, 6.355], [5.402, 3.393, 7.849], [4.64, 0.647, 6.486], [2.94, -0.192, 15.853], [2.52, 8.545, 5.535], [4.175, 4.488, 9.954], [1.077, 5.396, 6.836], [5.073, 10.215, 9.312], [9.558, 6.74, 8.067], [8.636, 4.002, 6.95], [9.517, 1.058, 9.58], [0.891, 8.238, 11.303], [3.071, 0.876, 6.241], [10.462, 2.067, 8.709], [1.544, 8.371, 12.807], [-0.019, 6.921, 11.527], [7.749, 6.982, 9.797], [4.329, 1.722, 14.602], [7.185, 4.329, 12.18], [0.003, 9.578, 11.047], [6.636, 10.392, 11.714], [3.804, 1.178, 16.008], [1.106, 8.886, 6.252], [6.835, 4.396, 10.547], [4.436, 5.568, 5.854], [0.708, 10.421, 5.792], [0.872, 2.871, 9.789], [4.964, 9.688, 5.853], [10.241, 6.297, 6.648], [1.336, 2.779, 5.75], [9.304, 2.066, 16.32], [5.388, 5.129, 10.859], [5.679, 0.436, 12.892], [4.172, 1.049, 13.122], [9.675, 0.493, 11.12], [0.379, 4.292, 12.273], [9.546, 5.021, 10.078], [2.011, 4.146, 6.382], [8.201, 0.3, 11.765], [1.316, 8.785, 7.879], [4.153, 4.334, 8.334], [3.183, -0.255, 13.337], [5.995, 3.208, 6.325], [0.04, 7.7, 5.87], [4.352, 5.691, 7.475], [4.869, 0.901, 17.165], [0.409, 6.639, 16.746], [7.597, 3.036, 6.219], [9.241, 5.176, 5.98], [3.483, 9.928, 9.623], [9.906, 5.424, 11.602], [6.454, 7.822, 10.26], [9.753, 3.099, 7.691], [6.645, 8.756, 11.58], [5.626, 4.54, 5.46], [3.855, 8.33, 7.774], [4.02, 8.399, 6.144], [4.667, 7.1, 5.408], [5.421, 1.825, 5.721], [1.115, 1.322, 7.9], [5.953, 8.849, 9.11], [2.792, 3.655, 7.735], [5.012, 0.698, 8.071], [2.661, 8.774, 8.796], [3.067, 4.83, 5.34], [3.387, 2.018, 12.113], [8.626, 5.834, 9.036], [3.591, 2.412, 18.895], [5.208, 2.461, 20.786], [1.751, 1.468, 24.798], [1.726, 7.707, 20.407], [3.385, 8.935, 20.687], [5.146, 7.753, 20.795], [7.0, 7.866, 24.371], [1.749, 5.28, 23.276], [-0.0, 7.867, 24.374], [0.0, 2.615, 24.373], [7.001, 6.393, 22.983], [6.951, -0.218, 19.164], [-0.0, 9.117, 22.789], [8.476, 8.336, 16.87], [0.001, 1.144, 22.984], [5.251, 6.721, 24.797], [0.001, 3.867, 22.791], [5.265, 6.273, 19.42], [8.748, 9.16, 24.745], [3.67, 7.333, 18.58], [-0.328, 7.732, 18.903], [5.928, 6.013, 17.322], [8.749, 1.468, 24.797], [1.618, 2.598, 20.507], [3.501, 7.866, 24.374], [6.999, 1.143, 22.983], [5.226, 0.989, 19.27], [5.249, 5.279, 23.275], [6.895, 2.347, 18.842], [1.811, 5.012, 21.201], [5.272, 5.02, 21.111], [8.742, 7.785, 20.96], [1.75, 6.719, 24.8], [-0.211, -0.266, 19.074], [5.249, 0.03, 23.273], [8.75, 6.719, 24.799], [7.026, 6.922, 14.951], [1.746, -0.387, 21.195], [3.498, 3.865, 22.792], [0.041, 8.989, 20.658], [7.0, 9.116, 22.788], [1.615, 6.789, 18.568], [3.498, 9.116, 22.79], [0.562, 9.359, 15.298], [1.748, 9.161, 24.748], [1.749, 0.03, 23.274], [0.0, 6.394, 22.984], [8.75, 0.031, 23.272], [5.25, 1.47, 24.798], [5.249, 3.911, 24.75], [1.87, 4.786, 17.196], [8.756, 5.051, 21.14], [7.0, 2.615, 24.374], [3.5, 1.143, 22.984], [0.028, 5.203, 19.078], [3.5, 6.392, 22.987], [6.998, 3.866, 22.79], [1.747, 3.91, 24.75], [6.965, 3.544, 20.69], [8.75, 5.28, 23.275], [6.939, 8.901, 20.685], [5.254, -0.207, 21.121], [3.798, 10.001, 19.056], [8.719, 6.339, 19.542], [3.349, 3.586, 20.741], [8.749, 3.909, 24.747], [8.55, 5.456, 17.272], [-0.249, 9.173, 17.261], [5.25, 9.161, 24.747], [0.153, 3.85, 20.689], [8.621, 0.93, 19.279], [3.5, 2.615, 24.375], [10.036, 4.606, 15.03], [5.595, 8.664, 16.583], [1.58, 2.742, 11.513], [-0.266, 3.102, 17.285], [-0.032, 1.576, 12.069], [-0.262, 4.954, 16.723], [7.898, 2.865, 16.198], [2.988, 7.84, 15.178], [7.657, 2.972, 12.854], [9.531, 3.035, 13.455], [9.165, 0.686, 17.187], [2.124, 9.118, 14.405], [7.011, 4.912, 19.255], [8.935, 2.587, 20.395], [8.698, -0.157, 21.082], [4.803, 3.878, 16.753], [3.594, 4.86, 19.099], [6.845, 3.98, 17.36], [2.645, 2.289, 16.465], [5.626, 4.878, 12.484], [1.687, 8.625, 17.68], [9.974, 1.825, 14.895], [6.872, 7.435, 16.563], [7.012, 7.48, 19.105], [3.682, 8.997, 17.312], [3.273, 3.632, 17.56]]}, "run_times": ["melt and quench of 2 cells with the learned potential PET-MAD, 64 runs (170 atoms): 4,254 to 5,451 s each on 4 vCPUs (AMD EPYC).", "r²SCAN relaxation, 128 runs (170 atoms): 150 to 1,060 s each on 16 vCPUs (AMD EPYC, Intel Xeon).", "HSE06 single point, 4 runs (170 atoms): 448 to 1,343 s each on 16 vCPUs (AMD EPYC, Intel Xeon)."]}